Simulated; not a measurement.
{"formula": "MgHgS2", "space_group": "P3m1", "property": "surface energy and band edges", "of": {"face": "(1 0 -1 0)", "terminations": ["half a plane of MgS, with HgS at 1.19 Å beneath it as cut", "half a plane of MgS, with HgS at 2.37 Å beneath it as cut"]}, "method": {"name": "r²SCAN on a slab, with HSE06 for the band edges that are marked so", "program": "dft", "known_error": "In our tests on ten faces, ionisation energies were on average 0.4 eV off in HSE06 and 0.8 in r²SCAN, and up to 1.1 and 1.7 too low (MgO), and seven faces' affinities 0.3 and 0.4 eV off on average, and up to 0.9 and 1.2; the surface energy is untested."}, "notes": ["The band edges are the crystal's own, and leave out the face's states in the gap, which either side may hold.", "The cut leaves half of one plane on each side, and a face that ends in a whole plane can have very different values.", "The cut breaks 5.5 Hg–S (2.55 Å) and 5.5 Mg–S (2.47 Å) bonds per nm², for the two new faces together.", "The slab's two sides differ, so its energy and stress are their means, and any pair of numbers is in the order of the terminations.", "The slab is bare and stoichiometric. A learned potential (PET-OMat) chose its cut and starting positions, from which r²SCAN relaxed it, with its middle held. A reconstruction may have been missed.", "The values leave out spin–orbit coupling."], "caution": "Some of these results are doubtful; see the notes after them.", "structure": {"cell": {"a": 4.108, "c": 6.66}, "sites": [["Mg", "1a", 0, 0, 0], ["Hg", "1b", "1/3", "2/3", 0.4892], ["S", "1a", 0, 0, 0.6309], ["S", "1b", "1/3", "2/3", 0.105]], "relaxed_in": "r²SCAN", "starting_structure": "a calculated one from the Open Quantum Materials Database", "slab": {"atoms": 48, "thickness_A": 21.3, "surface_cell": {"a": 6.66, "b": 8.22, "gamma": 90.0}}}, "values": {"mean_surface_energy_J_per_m2": 0.49, "ionisation_energy_eV": [5.91, 6.83], "electron_affinity_eV": [4.74, 5.67], "ionisation_energy_hse06_eV": [6.26, 7.2], "electron_affinity_hse06_eV": [4.54, 5.47], "filled_surface_states_above_valence_top_eV": 0.15, "mean_tensile_surface_stress_averaged_over_directions_N_per_m": -0.2, "outer_atoms_move_out_from_slab_middle_A": [{"Mg": -0.69, "S": 0.25}, {"Mg": -1.98, "S": 0.27}]}, "ground_state": {"method": "r²SCAN", "program": "dft", "energy_above_hull_meV_per_atom": 40, "magnetic_order": "none"}, "notes_on_the_results": {"notes": ["Relaxing forms new Mg–S bonds of 2.53 Å in place of severed ones.", "It moves Mg atoms by up to 2.9 Å, so the values are of a face that has rearranged, and may no longer end as it was cut.", "Another cut of this face gives 0.39 J/m², as the mean of its two sides.", "The remaining notes are on the crystal's structure and ground state.", "Another structure of this formula, one from Alexandria in space group Pna2_1, lies 5 meV per atom below the crystal.", "Without spin–orbit coupling, a narrow gap in r²SCAN of a compound of Sb, Te, Hg or Tl can be too wide as well as too narrow."]}, "run_times": {"this_property": ["The learned potential PET-OMat, first guess at the structure, which DFT may not use (4 atoms): 11 s on 4 vCPUs (AMD EPYC).", "The learned potential PET-OMat, screening and relaxations of candidate slabs, 4 runs (at most 128 atoms): from 42 s (1 face) to 2.1 min (12 faces) on 16 vCPUs, summing to 4.8 min.", "r²SCAN relaxation in a fixed cell, 6 runs (cell with vacuum): from 16 s (28 atoms, 9 k-points, 6 steps) to 84 s (40 atoms, 9 k-points, 8 steps) on 16 vCPUs, summing to 3.8 min.", "r²SCAN single point, 15 runs: from 11 s (4 atoms, 120 k-points) to 1.9 min (28 atoms, 15 k-points, cell with vacuum) on 4 vCPUs (Intel Xeon), summing to 10 min.", "r²SCAN single point, 15 runs: from 19 s (8 atoms, 1,029 k-points) to 4.2 min (56 atoms, 49 k-points, cell with vacuum) on 16 vCPUs, summing to 24 min.", "r²SCAN single point with band energies, 3 runs (cell with vacuum): from 13 s (24 atoms, 20 k-points, bands at 26 k-points) to 87 s (40 atoms, 12 k-points, bands at 20 k-points) on 16 vCPUs, summing to 2.3 min.", "r²SCAN single point with band energies, 2 runs (4 atoms, bands at 1 k-point): 6 s (100 k-points) and 9 s (196 k-points) on 4 vCPUs (Intel Xeon).", "HSE06 single point, 4 runs: from 14 s (16 atoms, 6 k-points, cell with vacuum) to 49 s (28 atoms, 4 k-points, cell with vacuum) on 16 vCPUs, summing to 1.8 min.", "Together these used 11 vCPU-hours.", "These runs were for 8 cuts of its faces together."]}}